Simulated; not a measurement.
{"formula": "Y4C3", "space_group": "I-43d", "property": "spin–orbit splittings at the band edges", "method": {"name": "r²SCAN with spin–orbit coupling", "program": "dft", "known_error": "In our tests on 11 semiconductors with no atom heavier than tellurium, r²SCAN's split-off energies were typically 5% under the measured ones (in Carrier and Wei, arXiv:cond-mat/0403409), while its gaps are usually too narrow, and its spin splittings have had only one test against measurement (Sakano et al., arXiv:1205.3005)."}, "notes": ["The bands, and so the gap, were made self-consistent with spin–orbit coupling, with no atom moved.", "The remaining notes are on the crystal's structure and ground state.", "In an intermetallic compound, boride, carbide or silicide of a transition metal, the gap in r²SCAN can be too wide as well as too narrow."], "structure": {"cell": {"a": 7.879}, "sites": [["Y", "16c", 0.0447, 0.0447, 0.0447], ["C", "12a", 0.375, 0, 0.25]], "relaxed_in": "r²SCAN", "starting_structure": "a calculated one from the Alexandria database"}, "values": {"r²SCAN_gap_without_the_coupling_eV": 0.8, "r²SCAN_gap_with_the_coupling_eV": 0.79, "valence_top_at": "Γ", "conduction_bottom_at": "Γ", "valence_split_off_energy_eV": 0.022, "valence_spin_splitting_meV": 0, "conduction_spin_splitting_meV": 1}, "ground_state": {"method": "r²SCAN", "program": "dft", "energy_above_hull_meV_per_atom": 52, "magnetic_order": "none"}, "notes_on_the_results": {"notes": ["Without the coupling, the valence edge at Γ is a threefold level. With it, the edge there is fourfold, counting spins, and a twofold level lies 22 meV lower, which is the split-off energy.", "Without the coupling, the conduction edge isn't a threefold level that lies clear of the other bands, so it gets no split-off energy.", "Spins at the valence edge: the band's two branches lie within 1 meV of each other. At Γ the level is fourfold, or nearly, so no one Rashba coefficient describes it.", "Spins at the conduction edge: the band's two branches lie within 1 meV of each other. At Γ the level is fourfold, or nearly, so no one Rashba coefficient describes it."]}, "run_times": {"this_property": ["r²SCAN+SOC single point with band energies (14 atoms, 4×4×4 k-mesh, with a search for the band edges): 70 s on 16 vCPUs (Intel Xeon)."]}}